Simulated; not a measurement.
{"formula": "Gd(OH)3", "space_group": "P6_3/m", "property": "electric field gradients and quadrupole couplings", "method": {"name": "r²SCAN", "program": "dft", "known_error": "In our tests on 74 crystals, none a known magnet or with a U, 83 quadrupole couplings lay typically 10% from the measured ones, but small ones can be far off, and in four salts with nearly degenerate d orbitals Fe's Mössbauer splittings were mostly 1.6 to 3 times too large."}, "notes": ["The gradients are for atoms at rest. Vzz is the tensor's principal value of largest size. A coupling is the size of eQVzz/h, for the isotope's tabulated quadrupole moment Q (Stone, IAEA, INDC(NDS)-0833, 2021).", "Spin–orbit coupling is left out, which can move the gradients at and beside Gd. In our tests it moved some heavy elements' by next to nothing, and Bi's in Bi₂Se₃ by over half.", "The gradient at Gd is less sure than the known error says: in our tests on three metals, Gd's was 0.4 to 1.6 times the measured one.", "The gradients are those of the magnetic state, whose order, uneven filling of the orbitals or slight distortion can give a site a gradient or an asymmetry that the structure's symmetry forbids. Where it makes a site's atoms differ, the largest is given. An NQR line leaves out the hyperfine field of that order, which would split it.", "Our tests had no ²H. Where water or a CH₃, NH₃ or NH₄ group turns, a measured coupling is an average, and can be far smaller.", "The remaining notes are on the crystal's structure and ground state.", "The gap in r²SCAN is typically 20 to 30% too narrow, by our tests.", "r²SCAN can choose the wrong magnetic order, or give one to a crystal that really has none."], "values": {"sites": {"Gd": {"Vzz_1e21_V_per_m2": -7.74, "asymmetry": 0.0, "isotope": "155Gd", "quadrupole_coupling_size_MHz": 238, "highest_NQR_line_MHz": 119}, "O": {"Vzz_1e21_V_per_m2": 12.8, "asymmetry": 0.05, "Vzz_axis": "at right angles to c (towards a neighbouring H)", "isotope": "17O", "quadrupole_coupling_size_MHz": 7.89, "highest_NQR_line_MHz": 2.37}, "H": {"Vzz_1e21_V_per_m2": 4.53, "asymmetry": 0.01, "isotope": "2H", "quadrupole_coupling_size_MHz": 0.313, "highest_NQR_line_MHz": 0.236}}}, "structure": {"cell": {"a": 6.339, "c": 3.609}, "sites": [["Gd", "2c", "1/3", "2/3", 0.25], ["O", "6h", 0.3943, 0.311, 0.25], ["H", "6h", 0.276, 0.1399, 0.25]], "relaxed_in": "r²SCAN", "starting_structure": "a measured one from the Crystallography Open Database"}, "ground_state": {"method": "r²SCAN", "program": "dft", "energy_above_hull_meV_per_atom": 0, "magnetic_order": "antiferromagnetic"}, "notes_on_the_results": {"notes": ["Among the atoms of O, Vzz lies along 3 different directions.", "By Löwdin's projections, O's p orbital along the axis of Vzz holds 1.47 electrons, and the two across it 1.79 each on average. These counts move charge from anions to cations, so they compare only between sites with like neighbours, and to about 0.03 electron. In our tests such counts followed large changes of a gradient, but not always those of about 10%."]}, "run_times": {"this_property": ["r²SCAN single point with electric field gradients (28 atoms, 180 k-points, spin-polarised): 19 s on 16 vCPUs (AMD EPYC).", "r²SCAN single point (28 atoms, 180 k-points, spin-polarised): 28 s on 16 vCPUs (AMD EPYC).", "Together these used 13 vCPU-minutes."]}}